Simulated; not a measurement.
{"formula": "Cu2HfTe3", "space_group": "C2/m", "property": "electric field gradients and quadrupole couplings", "method": {"name": "r²SCAN", "program": "dft", "known_error": "In our tests on 74 crystals, 83 quadrupole couplings of various elements lay typically 10% from the measured ones, and within 25% four times in five, though small ones can be far off."}, "notes": ["The gradients are for atoms at rest. Vzz is the tensor's principal value of largest size. A coupling is the size of eQVzz/h, for the isotope's tabulated quadrupole moment Q (Stone, IAEA, INDC(NDS)-0833, 2021). A site's number counts its element's sites in the structure's order.", "Spin–orbit coupling is left out, which can move the gradients at and beside Hf and Te. In our tests it moved some heavy elements' by next to nothing, and Bi's in Bi₂Se₃ by over half.", "The remaining notes are on the crystal's structure and ground state.", "The ground state's two gaps alone don't show whether spin–orbit coupling has inverted the bands.", "r²SCAN puts Cu's and Ag's filled d levels too high, so such a compound's gap is typically 0.6 to 1.1 eV too narrow, and can close."], "caution": "Some of these results are doubtful; see the notes after them.", "values": {"sites": {"Cu1": {"Vzz_1e21_V_per_m2": 3.17, "asymmetry": 0.42, "Vzz_axis": "at 34° to its shortest bond (to Te)", "isotope": "63Cu", "quadrupole_coupling_size_MHz": 16.8, "highest_NQR_line_MHz": 8.67}, "Cu2": {"Vzz_1e21_V_per_m2": -2.92, "asymmetry": 0.89, "Vzz_axis": "towards a neighbouring Te", "isotope": "63Cu", "quadrupole_coupling_size_MHz": 15.5, "highest_NQR_line_MHz": 8.71}, "Hf": {"Vzz_1e21_V_per_m2": -12.0, "asymmetry": 0.16, "isotope": "177Hf", "quadrupole_coupling_size_MHz": 977, "highest_NQR_line_MHz": 209}, "Te1": {"Vzz_1e21_V_per_m2": 14.8, "asymmetry": 0.58}, "Te2": {"Vzz_1e21_V_per_m2": -13.4, "asymmetry": 0.36}, "Te3": {"Vzz_1e21_V_per_m2": -20.9, "asymmetry": 0.43}}}, "structure": {"cell": {"a": 20.421, "b": 4.079, "c": 7.314, "beta": 98.89}, "sites": [["Cu", "4i", 0.0487, 0, 0.1492], ["Cu", "4i", 0.2859, 0, 0.5752], ["Hf", "4i", 0.3535, 0, 0.9469], ["Te", "4i", 0.0807, 0, 0.8226], ["Te", "4i", 0.2496, 0, 0.2176], ["Te", "4i", 0.4152, 0, 0.6389]], "relaxed_in": "r²SCAN", "starting_structure": "a measured one from the Crystallography Open Database"}, "ground_state": {"method": "r²SCAN", "program": "dft", "energy_above_hull_meV_per_atom": 0, "magnetic_order": "none"}, "notes_on_the_results": {"notes": ["By Löwdin's projections, Cu1's d orbitals hold 9.77 electrons, and dxy + dx²−y² − (dxz + dyz)/2 − dz² is +0.05, with z along the axis of Vzz; Cu2's d orbitals hold 9.81 electrons, and dxy + dx²−y² − (dxz + dyz)/2 − dz² is −0.02, with z along the axis of Vzz. These counts move charge from anions to cations, so they compare only between sites with like neighbours, and to about 0.03 electron. A positive imbalance makes Vzz more positive, but uneven p orbitals, which aren't counted, often outweigh it.", "Where the asymmetry is near 1, Vzz's sign and axis say little."]}, "run_times": {"this_property": ["r²SCAN single point with electric field gradients (12 atoms, 135 k-points): 35 s on 4 vCPUs (AMD EPYC).", "r²SCAN single point (12 atoms, 135 k-points): 48 s on 4 vCPUs (AMD EPYC).", "Together these used 5.5 vCPU-minutes."]}}